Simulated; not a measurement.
{"fragment": "HCHO", "formula": "CH2O", "covered_by": "CH2CHCH2*, 3 in the cell, or 2.9 a nm²", "face": "Ir(111)", "about": "Part of a network of reactions for the thermal atomic layer deposition of Ir on itself. The slab was cut from the crystal at rev-vdW-DF2's lattice (a = 3.859 Å), and is 11.1 Å thick, with its lowest 67% of atoms held. In rev-vdW-DF2's tests of this slab with Cl, CO and an adatom, a finer k-mesh than the energies' moved an energy of adsorption by up to 0.02 eV (1.0%), a wider cell (where the site was the same) by 0.05 eV (2.3%), and more held layers by 0.06 eV (2.9%), where the percentages are of those energies' mean size.", "method": "Plane-wave PAW DFT in our DFT code. rev-vdW-DF2 made the structures and vibrations, from starts that learned potentials proposed, and r²SCAN+rVV10, optB88-vdW and RPBE are single points on those structures. optB88-vdW is close kin to rev-vdW-DF2, so their agreement shows little. RPBE has no dispersion, so it binds large fragments too weakly, to the slab and to each other. A star marks what is adsorbed. Energies are electronic, with no zero-point energy unless they say so. PET-MAD ran with D3 dispersion. The slab is Ir96, with its lowest 64 atoms held, in a cell of 1.03 nm² by 27.5 Å, with a dipole correction. Its k-mesh is 2×2 shifted for structures and 3×3 shifted for energies, which are extrapolated from a Gaussian smearing of 0.2 eV. Each energy had a search for lower electronic states. rev-vdW-DF2's also tested for a magnet, and the other methods have spin only where it found one. In a bond or a structure the slab's atoms are marked (s) and the layer's (l), and z is from the slab's highest atom under the layer alone. Atoms count as bonded within 1.22 times the sum of their covalent radii plus 0.1 Å, and hollows of different stacking aren't told apart. Wavenumbers are with the slab held still, so by the reduced mass the stretch of a bond to one of its atoms is too low, by up to about half where that atom is much the lighter. The layer is held still too, so the stretch of a heavy atom's bond to one of its light atoms can be several times too low. The layer's copies are spectators, and whatever the equation names is added to them. Every structure has that same count, which stay whole on the slab but are arranged anew, and its energy is taken against the layer alone, as its own search arranged it, which needn't be the lowest way. What is added can squeeze the spectators into the rest of a small cell, which can cost more than on a wide face at this coverage. Only a metal atom that is added, bare or in a complex, may bond to spectators, and not if one of its ligands is their like. Any other bond to one counts as another species, and so as another step. Whether such a layer would form, or last at a process's temperature, isn't tested here.", "the_layer_alone_in_rev-vdW-DF2": {"copies_by_their_bonds": {"C to 1 Ir (×3)": 3}}, "known_errors": ["Against 9 binding energies of H, O and small molecules on Ru, Rh and Ir, derived from measurements, the mean absolute error was 0.33 eV (29% of the mean size) in rev-vdW-DF2, 0.49 (43%) in r²SCAN+rVV10, 0.33 (29%) in optB88-vdW and 0.29 (25%) in RPBE. In rev-vdW-DF2, all of them were too strong. RPBE's error is mostly that of NH₃ and two alkanes, which it binds too weakly or not at all. In rev-vdW-DF2, 7 differences between them of over 0.2 eV (0.61 on average) were 25% off, and 100% had the right sign. So rev-vdW-DF2 missed our pass mark (0.2 eV and 25%, with differences under 50% off and 85% right in sign). Trends between faces are barely tested. No measured case had a halogen, a precursor or a large ligand, or was on Mo or a compound.", "That check is of clean faces. Among spectators only two values were checked, water's binding among O on Ru and CO's barrier to burning among O on Rh (with 0.44 of a layer, against the measured 0.5), and the mean absolute error was 0.18 eV (20% of the mean size) in rev-vdW-DF2, 0.33 (37%) in r²SCAN+rVV10, 0.18 (21%) in optB88-vdW and 0.27 (30%) in RPBE. These are too few for a pass.", "A lower arrangement may exist. A fragment that is no step's reactant has seldom had such a start.", "Of 161 random states and tops on covered faces, a search twice as long from another seed found one lower by over 0.1 eV for 29 (18%), by 1.12 eV at most, and only a higher one for 25. It found one for 1 of the 2 that had none.", "In 14 random cases with no spin in the narrower cells, VASP's r²SCAN+rVV10 gave the saddles' heights over their two ends within 0.008 eV of this program's on average (1.0% of their mean size), and 0.04 eV at worst."], "search": "The learned potential PET-MAD relaxed 72 starts, and then 32 changes to the lowest. Another learned potential relaxed the lowest again. DFT relaxed 6 of the proposed structures. The given state is from one that was taken from the path of a step.", "reaction": "HCHO(g) → HCHO*", "its_energy_eV": {"covered": {"rev-vdW-DF2": -1.05, "r²SCAN+rVV10": -1.3, "optB88-vdW": -0.98, "RPBE": 0.09, "range": "1.39 eV, 163% of their mean size (0.32 eV without RPBE)", "signs": "differ, but only by RPBE's"}, "clean": {"rev-vdW-DF2": -1.08, "r²SCAN+rVV10": -1.33, "optB88-vdW": -1.03, "RPBE": -0.27}}, "rise_from_the_clean_face_eV": {"rev-vdW-DF2": 0.02, "r²SCAN+rVV10": 0.03, "optB88-vdW": 0.05, "RPBE": 0.36, "range": "0.34 eV, 296% of their mean size (0.03 eV without RPBE)", "signs": "too near zero to tell"}, "in_rev-vdW-DF2": {"bonded": "C to 1 Ir; O to 1 Ir", "bonded_on_the_clean_face": "C to 1 Ir; O to 2 Ir", "bonds_to_the_slab_Å": {"C1–Ir(s)": [2.13], "O4–Ir(s)": [2.02]}, "own_bonds_Å": {"C1–H2": 1.11, "C1–H3": 1.11, "C1–O4": 1.4}, "bader_charge_e": -0.52, "bader_charges_e": {"C1": 0.4, "H2": 0.01, "H3": 0.01, "O4": -0.95}, "work_function_eV": {"the_layer_alone": 4.14, "with_it": 4.34}, "wavenumbers_cm-1": "118 149 233 426 552 649 913 1117 1128 1396 2857 2914", "to_the_nearest_spectators_Å": ["O4–H(l) 2.43", "O4–H(l) 2.44", "H2–C(l) 2.77"], "structure_Å": "C1 0.00 0.00 1.86; H2 0.61 0.75 2.39; H3 -0.98 -0.13 2.36; O4 0.68 -1.22 1.78; Ir(s) -0.38 0.73 -0.10; Ir(s) 0.96 -1.59 -0.18; H(l) 2.97 -0.57 2.23; H(l) 2.24 -2.99 2.39; C(l) 1.12 3.43 1.95"}, "doubts": ["Some of these results are doubtful; see the notes after them."], "notes_on_the_results": {"doubts": ["In rev-vdW-DF2 1 of 3 starts of HCHO* on the clean face didn't stay as they were. The lowest of those became HCO* + H*, 0.55 eV below the given state, which may be short-lived."]}, "run_times": ["a search for a fragment's layers with the learned potential PET-MAD (152 atoms): 3,305 s on 16 vCPUs (AMD EPYC).", "anneals by molecular dynamics, and relaxations with a learned potential, and not DFT (120 atoms): 92 s on one shared H100.", "relaxations with a learned potential, and not DFT, 2 runs (120 to 124 atoms): 1 to 2 s each on one shared H100.", "rev-vdW-DF2 relaxation of a slab in our DFT code, 11 runs (120 to 124 atoms): 56 to 316 s each on 16 vCPUs (AMD EPYC, Intel Xeon).", "rev-vdW-DF2 single point on a slab in our DFT code, with a search for lower electronic states, 4 runs (120 to 124 atoms): 62 to 656 s each on 16 vCPUs (AMD EPYC, Intel Xeon).", "a search for a fragment's poses with the learned potential PET-MAD (100 atoms): 155 s on 16 vCPUs (AMD EPYC).", "a search for a fragment's poses among spectators with the learned potential PET-MAD (124 atoms): 454 s on 16 vCPUs (AMD EPYC).", "r²SCAN+rVV10 single point on a slab in our DFT code, with a search for lower electronic states, 2 runs (120 to 124 atoms): 258 to 332 s each on 16 vCPUs (AMD EPYC).", "optB88-vdW single point on a slab in our DFT code, with a search for lower electronic states, 2 runs (120 to 124 atoms): 81 to 133 s each on 16 vCPUs (AMD EPYC, Intel Xeon).", "RPBE single point on a slab in our DFT code, with a search for lower electronic states, 2 runs (120 to 124 atoms): 95 to 132 s each on 16 vCPUs (AMD EPYC, Intel Xeon).", "rev-vdW-DF2 force constants of an adsorbate by finite differences in our DFT code (124 atoms): 768 s on 16 vCPUs (Intel Xeon)."]}